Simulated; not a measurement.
{"material": "amorphous Sb₁₈Ge₁₇Te₆₅", "nominal_atomic_percent": {"Ge": 17.0, "Sb": 18.0, "Te": 65.0}, "how_its_cells_were_made": "A learned potential (a NEP) cooled 6 melts of about 100 atoms (starting temperature 1200 K) at 0.7 to 6.3 K/ps, under 0.3 GPa, and another, PET-MAD, annealed them. VASP, in r²SCAN+rVV10 without spin, then relaxed each glass's atoms and volume at 0 K. The melts were cooled under a load, which was chosen to bring six trial glasses near their measured densities. So fast a quench leaves more disorder than a real glass has, and the composition may really crystallise or unmix.", "cells": 6, "density": {"method": "The volume that VASP's r²SCAN+rVV10 gave after the learned potential's quench.", "known_error": "It was about 4% under the measured density in 32 chalcogenide glasses and films.", "g_per_cm3": 5.69}, "thermal_conductivity": {"method": "Calculated by the harmonic theory of Allen and Feldman, in r²SCAN+rVV10 without spin, by our plane-wave PAW DFT code. That relaxed each cell's atoms again at its volume, to 0.003 eV/Å, and found its force constants by perturbation theory, at 300 eV and Γ. They were interpolated to 4×4×4 wavevectors, with the long-ranged forces of the Born charges. Those forces are left out in cells 1, 2 and 4, where the filled and empty levels at that k-point, which may be a defect's, lie within 0.5 eV, and the levels there are smeared by 0.05 eV. A mode's diffusivity sums its couplings to the others by the heat flux, and we gave that sum's delta function a Gaussian's standard deviation of 0.27 to 0.28 meV, which is four spacings of the lower half of the modes. The modes have Bose–Einstein statistics, and the structure is frozen at every temperature. Anharmonicity, the long free paths of sound waves, any electrons' heat and a film's interfaces are left out.", "known_error": "It usually reads low, and it failed its check on changes. For about 35 chalcogenide glasses and films at room temperature, it gave a median of about 0.75 of the measured value, and 0.6 to 1.15 for eight in ten. Most bulk selenides read about 0.7, as did Ge₂Sb₂Te₅, the best-measured film, while one laboratory's films and two Te-rich glasses mostly read high. It followed the changes among bulk Ge–Ga–Se glasses, but among like tellurides it did worse than assuming none. Other temperatures are unchecked, and many such glasses soften or crystallise below 600 K.", "numerical_tests": "In tests on about ten chalcogenide cells, another k-point moved the value at 300 K by up to 4%, and the recommended 500 eV by about 1% at most. Leaving out the Born charges' forces lowered it by 2 to 6%. VASP's force constants, with our own sum, gave 7% more in one cell. Twice the atoms moved GeSe₂'s by −1 ± 3%.", "cautions": ["Some of these results are doubtful; see the notes after them."], "at_300_k_w_per_m_k": 0.155, "its_standard_error_over_the_cells": 0.005, "by_cell_at_300_k_w_per_m_k": {"1": 0.148, "2": 0.158, "3": 0.157, "4": 0.155, "5": 0.176, "6": 0.139}, "thermal_diffusivity_at_300_k_mm2_per_s": 0.132, "by_temperature_w_per_m_k": {"100 K": 0.146, "150 K": 0.152, "200 K": 0.154, "250 K": 0.155, "300 K": 0.155, "400 K": 0.156, "500 K": 0.156, "600 K": 0.156}, "notes_on_the_results": {"cautions": ["In cells 2, 4 and 5, some interpolated modes away from Γ are imaginary, and are left out.", "In cell 5, halving or doubling the Gaussian changes the value at 300 K by 15%.", "In cell 5, halving or doubling the Gaussian changes the value at 100 K by 16%."]}}, "minimum_thermal_conductivity": {"method": "Cahill and Pohl's formula, for comparison, with the speeds of sound from Voigt's averages of VASP's r²SCAN+rVV10 elastic constants. For those a learned potential proposed how the ions follow a strain.", "known_error": "It reads high. For about 35 chalcogenides, the value at 300 K was a median 1.3 times the measured one, and 1.1 to 2.1 for eight in ten. Such cells' Young's moduli average about 14% under the measured ones, so the speeds are probably a little low.", "longitudinal_and_transverse_speeds_km_per_s": [2.3, 1.22], "at_300_k_w_per_m_k": 0.25, "at_high_temperature_w_per_m_k": 0.25}, "thermodynamics": {"method": "Our harmonic sums over the same r²SCAN+rVV10 modes of our DFT code, at constant volume.", "known_error": "They weren't checked against measurements. They leave out anharmonicity, expansion, the glass transition and the configurational entropy.", "heat_capacity_j_per_g_k": {"100 K": 0.176, "150 K": 0.194, "200 K": 0.202, "250 K": 0.205, "300 K": 0.208, "400 K": 0.21, "500 K": 0.211, "600 K": 0.211}, "vibrational_entropy_at_300_k_j_per_k_and_mole_of_atoms": 49.0, "zero_point_energy_mev_per_atom": 18.2}, "vibrations": {"method": "Our sums over the same harmonic r²SCAN+rVV10 modes and Allen–Feldman diffusivities of our DFT code, with the cells pooled. A participation ratio is 1 where all atoms share a mode's energy equally.", "known_error": "They weren't checked against measurements. In four cells of various glasses, VASP's wavenumbers agreed within about 5 cm⁻¹ (root mean square). So small a cell describes the lowest band poorly, and overstates a localised mode's participation ratio.", "columns": ["per cent of the modes", "their mean diffusivity in mm²/s", "per cent of the conductivity at 300 K", "their mean participation ratio at Γ", "per cent of the infrared intensity at Γ, by the Born charges of cells 3, 5 and 6"], "by_wavenumber_per_cm": {"0 to 20": [3.3, 0.579, 14.8, 0.38, 1.3], "20 to 40": [12.0, 0.274, 25.6, 0.49, 5.8], "40 to 60": [16.7, 0.194, 25.2, 0.49, 9.0], "60 to 80": [15.7, 0.141, 17.1, 0.46, 12.2], "80 to 100": [10.5, 0.089, 7.1, 0.31, 11.5], "100 to 120": [6.6, 0.054, 2.7, 0.18, 17.2], "120 to 140": [8.5, 0.053, 3.4, 0.22, 16.5], "140 to 160": [9.4, 0.037, 2.6, 0.18, 10.5], "160 to 180": [7.9, 0.02, 1.2, 0.12, 6.6], "180 to 200": [3.1, 0.006, 0.1, 0.05, 3.0], "200 to 220": [3.1, 0.005, 0.1, 0.04, 3.2], "220 to 240": [2.7, 0.003, 0.1, 0.03, 3.0], "240 to 260": [0.2, 0.0, 0.0, 0.02, 0.0]}}, "dielectric_response": {"method": "Perturbation theory in r²SCAN+rVV10 by our DFT code, on one shifted k-point, with the ions' part from the harmonic modes at Γ. One soft mode can dominate that part in a cell, so these are medians over cells 3, 5 and 6.", "known_error": "These weren't checked against measurements, and defect levels in a quenched cell's gap can inflate them. In 99 chalcogenide cells the electronic constant was a median 6% above that of a method in VASP, and the static one 9%. In cells 3, 5 and 6, the program warned that the k-points may be too few for this response.", "electronic_dielectric_constant": 19.2, "static_dielectric_constant": 46.0, "mean_born_charges_e": {"Ge": 2.16, "Sb": 3.58, "Te": -1.56}}, "notes_on_the_results": {"remarks": ["3 of the 6 melts showed Bragg peaks at first, and ended amorphous only when cooled again, faster."]}, "run_times": ["r²SCAN+rVV10 relaxation, perturbation theory and Allen–Feldman sums in our DFT code, 3 runs (100 atoms): 2,691 to 3,559 s each on 16 vCPUs (AMD EPYC).", "r²SCAN+rVV10 relaxation, perturbation theory with a field and Allen–Feldman sums in our DFT code, 3 runs (100 atoms): 2,896 to 3,622 s each on 16 vCPUs (AMD EPYC)."]}